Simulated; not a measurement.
{"formula": "AlVTe2O8", "space_group": "P2_1/c", "property": "the gap in a hybrid made for molecules, with unscreened exchange at long range", "method": {"name": "a long-range corrected hybrid, starting from the crystal as relaxed in r²SCAN+rVV10", "program": "dft", "settings": {"hybrid": "CAM-B3LYP"}, "run_in": "CAM-B3LYP", "as_run": ["The DFT code calculated the crystal as relaxed in r²SCAN+rVV10, with no atom moved, in CAM-B3LYP, which has 19% exact exchange at short range and 65% at long range, with parameters fitted to molecules."], "in_general": "CAM-B3LYP (Yanai et al., 2004) and LC-ωPBE (Vydrov and Scuseria, 2006) lack a crystal's screening. Spin–orbit coupling and zero-point motion are left out. Allowing for those, in our tests CAM-B3LYP's gaps were 1 to 3 eV too wide in semiconductors and main-group oxides, and LC-ωPBE's 4 to 5, reaching 5 and 7 with partly filled d shells. CAM-B3LYP was within about 1 eV in alkali halides and alkaline-earth fluorides. The DFT code gives the levels and the moments. Our own scripts find the band edges, taking levels between the k-mesh's points from a like hybrid of shorter range."}, "notes": ["The DFT code calculated the crystal as relaxed in r²SCAN+rVV10, with no atom moved, in CAM-B3LYP, which has 19% exact exchange at short range and 65% at long range, with parameters fitted to molecules."], "structure": {"cell": {"a": 7.846, "b": 4.8, "c": 17.574, "beta": 113.23}, "sites": [["Al", "4e", 0.011, 0.2498, 0.1758], ["V", "4e", 0.2766, 0.2272, 0.4288], ["Te", "4e", 0.205, 0.6723, 0.0675], ["Te", "4e", 0.3339, 0.7373, 0.7796], ["O", "4e", 0.0332, 0.0798, 0.5796], ["O", "4e", 0.0989, 0.0449, 0.9008], ["O", "4e", 0.0991, 0.5689, 0.2501], ["O", "4e", 0.2226, 0.5675, 0.8624], ["O", "4e", 0.2342, 0.0769, 0.2148], ["O", "4e", 0.3335, 0.1094, 0.5336], ["O", "4e", 0.3738, 0.6116, 0.1795], ["O", "4e", 0.4522, 0.1234, 0.9196]], "relaxed_in": "r²SCAN+rVV10", "starting_structure": "a measured one from the Crystallography Open Database"}, "values": {"band_gap_by_CAM-B3LYP_in_eV": 6.97}, "notes_on_the_results": {"notes": ["Band gap (CAM-B3LYP): 6.97 eV, direct, at a point near k = (0.47, 0, −0.58). The conduction bands are as low at the zone-boundary point k = (0.5, 0, 0), to within 0.01 eV. r²SCAN+rVV10's own gap is 2.94 eV, from a point near k = (0, 0.29, 0) to the zone-boundary point k = (0.5, 0, −0.5), and its least direct gap is 2.95 eV. Here k is in the reciprocal axes of the conventional cell."]}, "run_times": {"this_calculation": ["CAM-B3LYP single point (48 atoms, 18 k-points): 4.6 min on 32 vCPUs (Intel Xeon).", "The DFT code, double-range-separated hybrid single point with band energies (48 atoms, 18 k-points, bands at 9 k-points): 8.8 min on 32 vCPUs (Intel Xeon).", "Together these used 7.1 vCPU-hours."]}}